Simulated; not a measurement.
{"formula": "TiO(SO4)", "space_group": "C2/c", "property": "pair of antisites", "of": {"defect": "O and S on each other's sites", "ends_as": "another defect, in which an exchanged atom lies far from the site that it was given", "charge": 0}, "method": {"name": "r²SCAN supercell, relaxed in a fixed cell", "program": "dft", "known_error": "It wasn't checked against measurement; in our tests larger cells changed it by up to 0.52 eV, and may change it by more where the two atoms aren't neighbours or leave their sites."}, "notes": ["Two nearby atoms of unlike elements, from among O and S, were exchanged in a supercell of 84 atoms that repeats every 10.3 Å, and all atoms were relaxed in the fixed cell.", "Only the neutral defect was calculated, though in a crystal with a gap a charged one may cost less.", "An element's sites are numbered in the order in which the structure lists them.", "The remaining notes are on the crystal's structure and ground state.", "In a wide-gap oxide of Ti, V, Nb, Ta, Mo or W, the gap in r²SCAN is typically 0 to 15% below the measured edge of absorption, by our tests."], "caution": "Some of these results are doubtful; see the notes after them.", "structure": {"cell": {"a": 5.145, "b": 13.783, "c": 9.489, "beta": 89.94}, "sites": [["Ti", "4c", 0.25, 0.25, 0], ["Ti", "4e", 0, 0.0887, 0.25], ["S", "8f", 0.2499, 0.3919, 0.4331], ["O", "8f", 0.0092, 0.3481, 0.0851], ["O", "8f", 0.0515, 0.1851, 0.5912], ["O", "8f", 0.201, 0.1709, 0.1566], ["O", "8f", 0.2219, 0.0313, 0.6698], ["O", "8f", 0.2268, 0.0699, 0.4216]], "relaxed_in": "r²SCAN", "starting_structure": "a calculated one from the Materials Project"}, "values": {"energy_to_exchange_two_nearby_atoms_eV": 8.62}, "ground_state": {"method": "r²SCAN", "program": "dft", "energy_above_hull_meV_per_atom": 0, "magnetic_order": "none"}, "notes_on_the_results": {"notes": ["Those differ slightly, which adds to the error of any difference between the runs, and can by itself fail a check.", "The cheapest pair that stays exchanged is O2–S (1.49 Å), whose exchange takes 8.62 eV.", "The exchanged S ends 1.4 Å and the exchanged O ends 1.0 Å from the site that it was given, so the energy is that of what the swap turns into, and not of a plain pair of antisites. The distances that shorten by 0.4 Å or more, to under 3.6 Å, are 1 O–S from 2.40 to 1.56 Å, 1 O–S from 3.36 to 1.65 Å, 1 O–Ti from 3.28 to 2.69 Å, 2 S–Ti from 4.14 to 3.19 Å, 1 S–Ti from 3.80 to 3.21 Å, 1 O–Ti from 3.47 to 2.91 Å and 13 more, which may include new bonds. In all, 2 O and 1 S move by 0.6 to 1.4 Å.", "The crystal's gap in r²SCAN is 3.08 eV, and the swap leaves 2.0 electrons in it, about 1.6 eV above the valence band, and 2.0 electrons in it, about 2.0 eV above the valence band. Further filled levels lie up to about 0.2 eV above the valence band.", "One Ti lies 6.9 Å away, about as far as the supercell reaches, yet its bond to one O, which is 5.2 Å from the defect, goes from 1.86 to 1.73 Å. So the distortion may be that of the defect and its copies together, and a lone one's may differ. A learned potential (PET-OMat) gave DFT its first guesses, and found no other low minimum by pushing the atoms around this pair, leaving aside any in which it goes back. Also relaxed: O1–S (1.47 Å), 0.42 eV higher; O5–S (3.64 Å), 0.55 eV higher; O4–S (3.64 Å), 4.05 eV higher. O4–S (1.45 Å), O5–S (1.48 Å) and O4–S (4.01 Å) don't count, since on relaxing one of the two atoms goes back to its own site. But the exchange of O4–S (1.45 Å) then leaves another defect, with an atom of O 0.8 Å from the nearest O site. That takes only about 4.0 eV, on the relaxation's k-points and with no further check, so the crystal may disorder more easily than its swap suggests. Further pairs were relaxed only with that potential, which puts O5–S (3.47 Å), O3–S (3.63 Å), O4–S (3.84 Å) and 2 more higher, though it can misrank them. The relaxation kept any symmetry that the pair has, which may be all that stops its atoms from going back."]}, "run_times": {"this_property": ["The learned potential PET-OMat, relaxations of a supercell with an antisite pair, 2 runs (84 atoms, 6 defect positions): 2.5 to 3.7 min each on 16 vCPUs (Intel Xeon).", "r²SCAN relaxation in a fixed cell, 12 runs (84 atoms, 9 k-points): from 51 s (7 steps) to 4.2 min (43 steps) on 16 vCPUs (Intel Xeon), summing to 27 min.", "r²SCAN single point, 20 runs (84 atoms): from 34 s to 2.3 min (both of those: 9 k-points, spin-polarised) on 16 vCPUs (Intel Xeon), summing to 21 min.", "r²SCAN single point, 2 runs (28 atoms): 15 s (54 k-points) and 19 s (27 k-points) on 4 vCPUs (Intel Xeon).", "r²SCAN single point, 2 runs (84 atoms, 9 k-points, spin-polarised): 94 to 95 s each on 16 vCPUs (AMD EPYC).", "Together these used 16 vCPU-hours.", "Its runs, timed or not, include those on the perfect crystal."]}}